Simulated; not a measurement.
{"formula": "Na3PaHf2Te6", "space_group": "P-1", "property": "orbital make-up of the electronic states", "method": {"name": "r²SCAN+rVV10, with Löwdin's projections of the states", "program": "our DFT code", "known_error": "In our tests on 61 crystals, our DFT code and VASP agreed within 0.05 eV on a centre and 1 point on a share nine times in ten, but another choice of orbitals often changes a share by 10 to 60% of itself, and typically moves a centre by 0.1 eV, or by 0.3 for an early metal's d and 0.7 for a metal's p."}, "notes": ["Our DFT code projects the states on free atoms' orbitals, made orthogonal by Löwdin's method, and our own script averages over energy, so counts and shares are approximate.", "A shell's centre is the mean energy of the middle 80% of its filled states, over all its element's atoms, and its marks are the means around their 10% and 90% points. Its count includes its share of the bonds, so a formally empty shell has one too.", "Energies are from the Fermi level, and states are counted down to −12 eV, or −17 for Pa 6d, Hf 5d, Te 5s and Te 5p. A shell may have gaps between its marks, so its centre is a mean and needn't be a level. Weight in a distant band can pull a mark far out, and the centre too.", "In reality the 5f states of Pa are much changed by spin–orbit coupling and by correlation, which are left out, so their figures are only a rough guide.", "Densities of states are of both spins, and are converged to about 5%, except beside narrow peaks and in dips. Those at the Fermi level are averaged over about 0.1 eV, so beside a steep edge they take in its tail.", "The rest of the states lies in shells that aren't named, such as most elements' outer s, or in no orbital, as between the atoms. Most metals' empty p shells aren't projected on, so their neighbours' counts and shares take in part of that weight.", "The d shell of Pa is wide enough to take in part of the neighbours' states, so its weight in the filled states and at the Fermi level can be too high.", "These states are calculated without spin–orbit coupling, which would split Hf 5d and Te 5p.", "The remaining notes are on the crystal's structure and ground state.", "Few compounds of Pa have been made, so a missing competing phase is likelier than usual.", "A partly filled 5f shell has several states in r²SCAN, and a calculation can end in one that is up to 0.1 eV per atom above the lowest, with another gap and another ranking of the magnetic orders. In our tests, r²SCAN's volumes for metals with moments on uranium, plutonium or americium ran from 6% too small to 15% too large. An order of the 5f electrons can distort a crystal far more here than it really does: in our tests it strained a cubic one by 3.5%.", "The ground state's moments on protactinium are the spins alone, without the orbital moments that spin–orbit coupling brings. The real moments on protactinium, and their order, may be quite different, and in many such metals they vanish.", "DFT can miss strong correlation in the 5f bands of protactinium, so the real states at the Fermi level may be quite different.", "r²SCAN+rVV10 can give a metal moments that are too large, or that the real one lacks, and can choose the wrong order."], "caution": "The crystal's structure or ground state is in some doubt; see the notes after the results.", "values": {"filled_shells": {"Pa 6d": {"electrons_per_atom": 2.7, "centre_eV": null, "lower_mark_eV": null, "upper_mark_eV": -0.8}, "Pa 5f": {"electrons_per_atom": 1.9, "centre_eV": -0.89, "lower_mark_eV": -3.3, "upper_mark_eV": -0.1}, "Hf 5d": {"electrons_per_atom": 3.0, "centre_eV": -2.89, "lower_mark_eV": null, "upper_mark_eV": -0.3}, "Te 5s": {"electrons_per_atom": 1.7, "centre_eV": -11.92, "lower_mark_eV": -12.5, "upper_mark_eV": -10.4}, "Te 5p": {"electrons_per_atom": 4.6, "centre_eV": -3.56, "lower_mark_eV": -5.1, "upper_mark_eV": -2.2}}, "states_at_the_fermi_level_per_eV_per_atom": 0.24, "mean_states_per_eV_per_atom_in_ranges_from_the_fermi_level": {"−1.5 to 0 eV": 0.22, "−0.3 to 0 eV": 0.37, "0 to 0.3 eV": 0.32, "0 to 1.5 eV": 0.93}, "shares_at_the_fermi_level_percent": {"Hf 5d": 36, "Pa 5f": 36, "Pa 6d": 14, "Te 5p": 8, "the rest": 6}, "states_at_the_fermi_level_per_eV_per_atom_of_its_element": {"Pa 6d": 0.41, "Pa 5f": 1.03, "Hf 5d": 0.52, "Te 5s": 0.002, "Te 5p": 0.04}}, "structure": {"cell": {"a": 7.192, "b": 7.193, "c": 8.036, "alpha": 72.51, "beta": 81.47, "gamma": 60.03}, "sites": [["Na", "1a", 0, 0, 0], ["Na", "2i", 0.3127, 0.3531, 0.0051], ["Pa", "1g", 0, 0.5, 0.5], ["Hf", "2i", 0.3531, 0.8492, 0.5012], ["Te", "2i", 0.0032, 0.7785, 0.7235], ["Te", "2i", 0.3451, 0.0744, 0.7462], ["Te", "2i", 0.352, 0.5807, 0.274]], "relaxed_in": "r²SCAN+rVV10", "starting_structure": "a calculated one from the Alexandria database"}, "ground_state": {"method": "r²SCAN+rVV10", "program": "our DFT code", "energy_above_hull_meV_per_atom": 53, "magnetic_order": "antiferromagnetic"}, "notes_on_the_results": {"notes": ["Part of Pa 6d lies far down, among the s bands, which pull its lower mark down to −11.2 eV, and can pull its centre too, which comes out at −4.17 eV, so neither is given as a value.", "Part of Hf 5d lies far down, among the s bands, which pull its lower mark down to −8.1 eV, so that isn't given as a value.", "Within 1.5 eV of the Fermi level the density of states, per eV and atom and averaged over about 0.1 eV, is highest (2.01) at +1.40 eV. Unaveraged, it is under 0.002, as in a gap or a very light band, from about −1.43 to −0.78 eV.", "The remaining notes are on the crystal's structure and ground state.", "The crystal's relaxation began in space group C2/m with 12 atoms in the primitive cell, and didn't keep that symmetry.", "Against the structure on which the magnetic orders were first compared, the lowest one's relaxation strains the crystal by up to 1.6% and shifts atoms by up to 0.22 Å.", "Spin–orbit coupling takes the ground state's density of states at the Fermi level from 0.24 to 0.29 per eV per atom."]}, "run_times": {"this_property": ["Our DFT code, r²SCAN+rVV10 single point with density of states (24 atoms, 75 k-points, 540-point k-mesh for the density of states, spin-polarised): 6.8 min on 16 vCPUs (AMD EPYC)."]}}